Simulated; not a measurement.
{"formula": "C18H32CdN6O6S2", "space_group": "P-1", "property": "Bader charges", "method": {"name": "r²SCAN+rVV10, with Bader's analysis of the density", "program": "our DFT code", "known_error": "In our tests on over 100 crystals, our DFT code's and VASP's mean charges of an element differed by 0.01 e in the median, and by about 0.3 e at most, in perchlorates, where our DFT code's match a calculation with all the electrons."}, "notes": ["Sites are numbered by element in the order of the structure's list, and are given only where an element's atoms differ by 0.05 e or more.", "A Bader charge is not an oxidation state: in a salt it's usually smaller, and in an alloy it also counts how the atoms share the space.", "Our own script averages the atoms' charges, and gives any maximum of the density on a bond between two like atoms of a non-metal or metalloid to those atoms.", "The remaining notes are on the crystal's structure and ground state.", "In a crystal of molecules, the gap in r²SCAN+rVV10 was typically 35 to 45% narrower than by G₀W₀ in our tests."], "values": {"mean_charges_e": {"N": -1.14, "H": 0.16, "Cd": 1.2, "C": 0.11, "O": -1.41, "S": 3.41}, "charges_of_unlike_sites_e": {"H1": 0.02, "H2": 0.04, "H3": 0.43, "H4": 0.04, "H5": 0.41, "H6": 0.4, "H7": 0.02, "H8": 0.01, "H9": 0.08, "H10": 0.09, "H11": 0.02, "H12": 0.06, "H13": 0.01, "H14": 0.44, "H15": 0.43, "H16": 0.12, "C1": 0.33, "C2": 0.32, "C3": 0.34, "C4": 0.35, "C5": -0.04, "C6": -0.04, "C7": -0.02, "C8": -0.04, "C9": -0.21}, "mean_basin_volumes_Å3": {"N": 12.9, "H": 5.4, "Cd": 16.3, "C": 9.4, "O": 16.6, "S": 4.9}}, "structure": {"cell": {"a": 7.975, "b": 8.375, "c": 10.065, "alpha": 111.55, "beta": 91.29, "gamma": 115.15}, "sites": [["N", "2i", 0.031, 0.7392, 0.0199], ["N", "2i", 0.1218, 0.1111, 0.2533], ["N", "2i", 0.276, 0.0813, 0.8965], ["H", "2i", -0.0097, 0.8163, 0.5548], ["H", "2i", 0.0262, 0.7301, 0.6835], ["H", "2i", 0.0863, 0.3495, 0.9555], ["H", "2i", 0.0513, 0.8806, 0.3154], ["H", "2i", 0.0531, 0.6544, 0.927], ["H", "2i", 0.2412, 0.2389, 0.2841], ["H", "2i", 0.2173, 0.1555, 0.7314], ["H", "2i", 0.2266, 0.7338, 0.1645], ["H", "2i", 0.233, 0.672, 0.3516], ["H", "2i", 0.2365, 0.6329, 0.5801], ["H", "2i", 0.2955, 0.0453, 0.3647], ["H", "2i", 0.3206, 0.9227, 0.1063], ["H", "2i", 0.3207, -0.0003, 0.6782], ["H", "2i", 0.3381, 0.0013, 0.9069], ["H", "2i", 0.3754, 0.2231, 0.9482], ["H", "2i", 0.4353, 0.5849, 0.1818], ["Cd", "1a", 0, 0, 0], ["C", "2i", 0.0242, 0.8545, 0.6723], ["C", "2i", 0.1677, 0.97, 0.2783], ["C", "2i", 0.1972, 0.8377, 0.1402], ["C", "2i", 0.2187, 0.0303, 0.7408], ["C", "2i", 0.3273, 0.5987, 0.509], ["C", "2i", 0.3264, 0.6212, 0.3808], ["C", "2i", 0.4413, 0.5246, 0.548], ["C", "2i", 0.4397, 0.5719, 0.285], ["C", "2i", 0.4457, 0.4978, 0.6797], ["O", "2i", 0.1158, 0.4669, 0.7342], ["O", "2i", 0.3494, 0.5237, 0.9286], ["O", "2i", 0.3971, 0.7818, 0.8515], ["S", "2i", 0.3155, 0.5729, 0.8089]], "relaxed_in": "r²SCAN+rVV10", "starting_structure": "a measured one from the Crystallography Open Database"}, "ground_state": {"method": "r²SCAN+rVV10", "program": "our DFT code", "energy_above_hull_meV_per_atom": 156, "magnetic_order": "none"}, "notes_on_the_results": {"notes": ["The remaining notes are on the crystal's structure and ground state.", "Its volume ends 6% smaller than in the measured structure from which it began. The calculation leaves out thermal and zero-point expansion."]}, "run_times": {"this_property": ["Our DFT code, r²SCAN+rVV10 single point with Bader charges (65 atoms, 80 k-points): 49 s on 16 vCPUs (Intel Xeon)."]}}